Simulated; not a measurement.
{"material": "amorphous La₀.₇Si₀.₃O₁.₂N₀.₃ on GaN", "family": "amorphous insulators on GaN and silicon carbide", "design": {"channel": "GaN", "host": "La", "guest": "Si", "share": 0.3, "nitrogen": 0.2}, "what": "one periodic stack of amorphous La₀.₇Si₀.₃O₁.₂N₀.₃ and GaN(0001), with two interfaces", "formula": "Ga120La28H18N134O54Si12", "method": "Quenched from the melt with the learned potential PET-MAD, and partly relaxed in r²SCAN with the channel's inner planes held. The barriers use this stack's line-up, HSE06 edges for the channel, and dielectric-dependent PBE0 edges for the vibrating glass. The channel is two mirrored halves, whose backs are capped with hydrogen and face each other across a gap.", "check_against_measurements": {"summary": "Barriers for holes were compared with 18 photoemission values from three groups, mostly of simple oxides on GaN. A change of insulator within one group's values was 0.63 eV off, against 1.03 eV for predicting no change, but among the metal oxides alone it was hardly better than predicting no change. Barriers for electrons failed the same check (1.6 eV off, no better than no change), and oxynitrides, the interface's own dipole and the other properties are unchecked.", "properties": {"barrier for holes": {"bar": "missed, with an error in a change of 0.63 eV, where 0.5 was allowed and predicting no change gives 1.03", "least_change_taken_as_resolved": "0.65 eV"}}, "failed": {"barrier for electrons": "an error in a change of 1.63 eV, against a bar of 0.50 and 1.60 for predicting no change"}}, "known_limit": "Against 12 measured cases on GaN and SiC, ten of this method's conduction edges were within about 0.8 eV, as often high as low. MgO's was about 3 eV too low, and that of an oxide of Al and Ti 1.5 eV too high. So a change in the barrier for electrons between insulators was no better than predicting none.", "caveats": ["By our own rule, a cell is partly crystallised if its cations' strongest Bragg peak is over half a perfect crystal's. Glassy ones have 0.15 to 0.4 of it, and some lie between.", "The hybrid's gaps of these glasses can miss those of real films by about 2 eV either way. Silica's is 9.9 eV against a measured 8.9 (Afanas'ev and Stesmans, 2000), and MgO's barriers on GaN are 2.3 eV for holes and 0.1 for electrons, against a measured 1.2 and 2.8 (Supardan and colleagues, 2019)."], "against_photoemission": "This very pair wasn't compared. In the check's La₂O₃ on GaN, the barrier for holes is 0.97 eV below one group's measured value. Nitrogen moves the valence edge, and this design may miss by another amount.", "quench_ps": 13.8, "partly_crystallised": false, "strongest_bragg_peak_of_the_cations": 0.227, "barriers_ev": {"electrons": 2.181, "holes": -0.677}, "r2scan_gap_at_one_k_point_ev": 0.827, "largest_force_left_ev_angstrom": 0.064, "structure_from_learned_potential": {"lattice_angstrom": [[9.567, 5.524, 0.0], [-9.567, 5.524, 0.0], [0.0, 0.0, 46.979]], "sites_fractional": [["Ga", 0.9931, 0.4941, 0.5979], ["Ga", 0.1641, 0.8255, 0.598], ["Ga", 0.0009, 0.9951, 0.5978], ["Ga", 0.1632, 0.3294, 0.5874], ["Ga", 0.3253, 0.6583, 0.5994], ["Ga", 0.3332, 0.1798, 0.5954], ["Ga", 0.5051, 0.5017, 0.5963], ["Ga", 0.6665, 0.8351, 0.5977], ["Ga", 0.5032, 0.0094, 0.5993], ["Ga", 0.6648, 0.3343, 0.599], ["Ga", 0.8307, 0.6631, 0.5952], ["Ga", 0.8404, 0.164, 0.597], ["N", 0.1623, 0.6587, 0.5842], ["N", 0.3321, 0.004, 0.5861], ["N", 0.1603, 0.1617, 0.5812], ["N", 0.3344, 0.4978, 0.5838], ["N", 0.4931, 0.8336, 0.5864], ["N", 0.5034, 0.3363, 0.5821], ["N", 0.6661, 0.6699, 0.5827], ["N", 0.8353, 0.9976, 0.5834], ["N", 0.6722, 0.1692, 0.5853], ["N", 0.8306, 0.4956, 0.5833], ["N", 0.0005, 0.8279, 0.5833], ["N", 0.9989, 0.3346, 0.5819], ["Ga", 0.1659, 0.6654, 0.5423], ["Ga", 0.3332, 1.0, 0.5428], ["Ga", 0.1655, 0.1635, 0.54], ["Ga", 0.3361, 0.5024, 0.541], ["Ga", 0.4992, 0.8338, 0.5431], ["Ga", 0.5013, 0.3341, 0.5413], ["Ga", 0.6671, 0.6677, 0.5415], ["Ga", 0.8339, 0.9995, 0.542], ["Ga", 0.6672, 0.1674, 0.5427], ["Ga", 0.8326, 0.499, 0.5419], ["Ga", 0.0003, 0.8325, 0.5419], ["Ga", 0.9975, 0.3338, 0.5403], ["N", 0.0, 0.5, 0.5283], ["N", 0.1667, 0.8333, 0.5283], ["N", 0.0, 0.0, 0.5283], ["N", 0.1667, 0.3333, 0.5283], ["N", 0.3333, 0.6667, 0.5283], ["N", 0.3333, 0.1667, 0.5283], ["N", 0.5, 0.5, 0.5283], ["N", 0.6667, 0.8333, 0.5283], ["N", 0.5, 0.0, 0.5283], ["N", 0.6667, 0.3333, 0.5283], ["N", 0.8333, 0.6667, 0.5283], ["N", 0.8333, 0.1667, 0.5283], ["Ga", 0.0, 0.5, 0.4867], ["Ga", 0.1667, 0.8333, 0.4867], ["Ga", 0.0, 0.0, 0.4867], ["Ga", 0.1667, 0.3333, 0.4867], ["Ga", 0.3333, 0.6667, 0.4867], ["Ga", 0.3333, 0.1667, 0.4867], ["Ga", 0.5, 0.5, 0.4867], ["Ga", 0.6667, 0.8333, 0.4867], ["Ga", 0.5, 0.0, 0.4867], ["Ga", 0.6667, 0.3333, 0.4867], ["Ga", 0.8333, 0.6667, 0.4867], ["Ga", 0.8333, 0.1667, 0.4867], ["N", 0.1667, 0.6667, 0.473], ["N", 0.3333, 1.0, 0.473], ["N", 0.1667, 0.1667, 0.473], ["N", 0.3333, 0.5, 0.473], ["N", 0.5, 0.8333, 0.473], ["N", 0.5, 0.3333, 0.473], ["N", 0.6667, 0.6667, 0.473], ["N", 0.8333, 1.0, 0.473], ["N", 0.6667, 0.1667, 0.473], ["N", 0.8333, 0.5, 0.473], ["N", 0.0, 0.8333, 0.473], ["N", 1.0, 0.3333, 0.473], ["Ga", 0.1667, 0.6667, 0.4314], ["Ga", 0.3333, 1.0, 0.4314], ["Ga", 0.1667, 0.1667, 0.4314], ["Ga", 0.3333, 0.5, 0.4314], ["Ga", 0.5, 0.8333, 0.4314], ["Ga", 0.5, 0.3333, 0.4314], ["Ga", 0.6667, 0.6667, 0.4314], ["Ga", 0.8333, 1.0, 0.4314], ["Ga", 0.6667, 0.1667, 0.4314], ["Ga", 0.8333, 0.5, 0.4314], ["Ga", 0.0, 0.8333, 0.4314], ["Ga", 1.0, 0.3333, 0.4314], ["N", 0.0, 0.5, 0.4178], ["N", 0.1667, 0.8333, 0.4178], ["N", 0.0, 0.0, 0.4178], ["N", 0.1667, 0.3333, 0.4178], ["N", 0.3333, 0.6667, 0.4178], ["N", 0.3333, 0.1667, 0.4178], ["N", 0.5, 0.5, 0.4178], ["N", 0.6667, 0.8333, 0.4178], ["N", 0.5, 0.0, 0.4178], ["N", 0.6667, 0.3333, 0.4178], ["N", 0.8333, 0.6667, 0.4178], ["N", 0.8333, 0.1667, 0.4178], ["Ga", 0.0, 0.5, 0.3761], ["Ga", 0.1667, 0.8333, 0.3761], ["Ga", 0.0, 0.0, 0.3761], ["Ga", 0.1667, 0.3333, 0.3761], ["Ga", 0.3333, 0.6667, 0.3761], ["Ga", 0.3333, 0.1667, 0.3761], ["Ga", 0.5, 0.5, 0.3761], ["Ga", 0.6667, 0.8333, 0.3761], ["Ga", 0.5, 0.0, 0.3761], ["Ga", 0.6667, 0.3333, 0.3761], ["Ga", 0.8333, 0.6667, 0.3761], ["Ga", 0.8333, 0.1667, 0.3761], ["N", 0.1667, 0.6667, 0.3625], ["N", 0.3333, 1.0, 0.3625], ["N", 0.1667, 0.1667, 0.3625], ["N", 0.3333, 0.5, 0.3625], ["N", 0.5, 0.8333, 0.3625], ["N", 0.5, 0.3333, 0.3625], ["N", 0.6667, 0.6667, 0.3625], ["N", 0.8333, 1.0, 0.3625], ["N", 0.6667, 0.1667, 0.3625], ["N", 0.8333, 0.5, 0.3625], ["N", 0.0, 0.8333, 0.3625], ["N", 1.0, 0.3333, 0.3625], ["H", 0.3333, 1.0, 0.3408], ["H", 0.1667, 0.1667, 0.3408], ["H", 0.3333, 0.5, 0.3408], ["H", 0.5, 0.8333, 0.3408], ["H", 0.6667, 0.6667, 0.3408], ["H", 0.6667, 0.1667, 0.3408], ["H", 0.8333, 0.5, 0.3408], ["H", 0.0, 0.8333, 0.3408], ["H", 1.0, 0.3333, 0.3408], ["Ga", 0.0103, 0.5004, 0.0004], ["Ga", 0.1624, 0.8259, 0.999], ["Ga", 0.9947, 0.995, 0.0075], ["Ga", 0.1719, 0.3373, 0.0015], ["Ga", 0.3412, 0.6701, 0.9989], ["Ga", 0.3239, 0.1591, 0.0001], ["Ga", 0.516, 0.496, 0.0014], ["Ga", 0.665, 0.8284, 0.9989], ["Ga", 0.499, 0.007, 0.9984], ["Ga", 0.6733, 0.3504, 0.0021], ["Ga", 0.8113, 0.6452, 0.0012], ["Ga", 0.8359, 0.1673, 0.9962], ["N", 0.1724, 0.6666, 0.014], ["N", 0.3258, 0.9947, 0.0134], ["N", 0.1613, 0.1642, 0.0141], ["N", 0.3449, 0.5011, 0.0131], ["N", 0.5047, 0.8409, 0.0122], ["N", 0.4933, 0.3217, 0.0152], ["N", 0.6644, 0.6685, 0.0163], ["N", 0.829, 0.999, 0.0129], ["N", 0.6712, 0.1747, 0.0111], ["N", 0.8469, 0.5023, 0.0153], ["N", 0.9893, 0.8228, 0.0117], ["N", 0.0005, 0.3299, 0.0133], ["Ga", 0.1677, 0.6665, 0.0552], ["Ga", 0.3328, 0.9992, 0.0549], ["Ga", 0.168, 0.1683, 0.0564], ["Ga", 0.3357, 0.5013, 0.0551], ["Ga", 0.5003, 0.8342, 0.0544], ["Ga", 0.4988, 0.3318, 0.0563], ["Ga", 0.6662, 0.6674, 0.0567], ["Ga", 0.8304, 0.0001, 0.0556], ["Ga", 0.6674, 0.1674, 0.0542], ["Ga", 0.8358, 0.5001, 0.0565], ["Ga", 0.9991, 0.83, 0.0556], ["Ga", 0.9991, 0.3325, 0.055], ["N", 0.0, 0.5, 0.0689], ["N", 0.1667, 0.8333, 0.0689], ["N", 0.0, 0.0, 0.0689], ["N", 0.1667, 0.3333, 0.0689], ["N", 0.3333, 0.6667, 0.0689], ["N", 0.3333, 0.1667, 0.0689], ["N", 0.5, 0.5, 0.0689], ["N", 0.6667, 0.8333, 0.0689], ["N", 0.5, 0.0, 0.0689], ["N", 0.6667, 0.3333, 0.0689], ["N", 0.8333, 0.6667, 0.0689], ["N", 0.8333, 0.1667, 0.0689], ["Ga", 0.0, 0.5, 0.1106], ["Ga", 0.1667, 0.8333, 0.1106], ["Ga", 0.0, 0.0, 0.1106], ["Ga", 0.1667, 0.3333, 0.1106], ["Ga", 0.3333, 0.6667, 0.1106], ["Ga", 0.3333, 0.1667, 0.1106], ["Ga", 0.5, 0.5, 0.1106], ["Ga", 0.6667, 0.8333, 0.1106], ["Ga", 0.5, 0.0, 0.1106], ["Ga", 0.6667, 0.3333, 0.1106], ["Ga", 0.8333, 0.6667, 0.1106], ["Ga", 0.8333, 0.1667, 0.1106], ["N", 0.1667, 0.6667, 0.1242], ["N", 0.3333, 1.0, 0.1242], ["N", 0.1667, 0.1667, 0.1242], ["N", 0.3333, 0.5, 0.1242], ["N", 0.5, 0.8333, 0.1242], ["N", 0.5, 0.3333, 0.1242], ["N", 0.6667, 0.6667, 0.1242], ["N", 0.8333, 1.0, 0.1242], ["N", 0.6667, 0.1667, 0.1242], ["N", 0.8333, 0.5, 0.1242], ["N", 0.0, 0.8333, 0.1242], ["N", 1.0, 0.3333, 0.1242], ["Ga", 0.1667, 0.6667, 0.1659], ["Ga", 0.3333, 1.0, 0.1659], ["Ga", 0.1667, 0.1667, 0.1659], ["Ga", 0.3333, 0.5, 0.1659], ["Ga", 0.5, 0.8333, 0.1659], ["Ga", 0.5, 0.3333, 0.1659], ["Ga", 0.6667, 0.6667, 0.1659], ["Ga", 0.8333, 1.0, 0.1659], ["Ga", 0.6667, 0.1667, 0.1659], ["Ga", 0.8333, 0.5, 0.1659], ["Ga", 0.0, 0.8333, 0.1659], ["Ga", 1.0, 0.3333, 0.1659], ["N", 0.0, 0.5, 0.1795], ["N", 0.1667, 0.8333, 0.1795], ["N", 0.0, 0.0, 0.1795], ["N", 0.1667, 0.3333, 0.1795], ["N", 0.3333, 0.6667, 0.1795], ["N", 0.3333, 0.1667, 0.1795], ["N", 0.5, 0.5, 0.1795], ["N", 0.6667, 0.8333, 0.1795], ["N", 0.5, 0.0, 0.1795], ["N", 0.6667, 0.3333, 0.1795], ["N", 0.8333, 0.6667, 0.1795], ["N", 0.8333, 0.1667, 0.1795], ["Ga", 0.0, 0.5, 0.2211], ["Ga", 0.1667, 0.8333, 0.2211], ["Ga", 0.0, 0.0, 0.2211], ["Ga", 0.1667, 0.3333, 0.2211], ["Ga", 0.3333, 0.6667, 0.2211], ["Ga", 0.3333, 0.1667, 0.2211], ["Ga", 0.5, 0.5, 0.2211], ["Ga", 0.6667, 0.8333, 0.2211], ["Ga", 0.5, 0.0, 0.2211], ["Ga", 0.6667, 0.3333, 0.2211], ["Ga", 0.8333, 0.6667, 0.2211], ["Ga", 0.8333, 0.1667, 0.2211], ["N", 0.1667, 0.6667, 0.2348], ["N", 0.3333, 1.0, 0.2348], ["N", 0.1667, 0.1667, 0.2348], ["N", 0.3333, 0.5, 0.2348], ["N", 0.5, 0.8333, 0.2348], ["N", 0.5, 0.3333, 0.2348], ["N", 0.6667, 0.6667, 0.2348], ["N", 0.8333, 1.0, 0.2348], ["N", 0.6667, 0.1667, 0.2348], ["N", 0.8333, 0.5, 0.2348], ["N", 0.0, 0.8333, 0.2348], ["N", 1.0, 0.3333, 0.2348], ["H", 0.3333, 1.0, 0.2565], ["H", 0.1667, 0.1667, 0.2565], ["H", 0.3333, 0.5, 0.2565], ["H", 0.5, 0.8333, 0.2565], ["H", 0.6667, 0.6667, 0.2565], ["H", 0.6667, 0.1667, 0.2565], ["H", 0.8333, 0.5, 0.2565], ["H", 0.0, 0.8333, 0.2565], ["H", 1.0, 0.3333, 0.2565], ["O", 0.4128, 0.7837, 0.8539], ["O", 0.2462, 0.0888, 0.8904], ["La", 0.9318, 0.0985, 0.8541], ["O", 0.0068, 0.9465, 0.9217], ["Si", 0.6022, 0.2025, 0.6601], ["O", 0.6751, 0.2275, 0.9164], ["Si", 0.5372, 0.8729, 0.8773], ["O", 0.5229, 0.5105, 0.6359], ["O", 0.2286, 0.3342, 0.8543], ["O", 0.7146, 0.655, 0.8437], ["O", 0.7667, 0.0684, 0.8156], ["La", 0.4414, 0.3535, 0.86], ["O", 0.0079, 0.915, 0.8639], ["N", 0.2922, 0.1339, 0.8156], ["La", 0.4997, 0.8378, 0.8036], ["Si", 0.5745, 0.5844, 0.7045], ["N", 0.3974, 0.4734, 0.6987], ["Si", 0.6386, 0.175, 0.8837], ["O", 0.8018, 0.6313, 0.6342], ["La", 0.7395, 0.2693, 0.8223], ["O", 0.851, 0.5084, 0.8185], ["N", 0.1887, 0.4867, 0.9124], ["La", 0.0205, 0.2683, 0.7282], ["O", 0.1856, 0.1535, 0.6911], ["O", 0.5074, 0.8413, 0.7532], ["O", 0.6743, 0.8506, 0.6363], ["La", 0.2764, 0.389, 0.6583], ["O", 0.6119, 0.7515, 0.6936], ["N", 0.6923, 0.8823, 0.8681], ["La", 0.3352, 0.8585, 0.9314], ["O", 0.0824, 0.4748, 0.7465], ["La", 0.2024, 0.33, 0.8028], ["La", 0.7148, 0.8565, 0.7376], ["La", 0.3392, 0.5882, 0.7443], ["O", 0.1381, 0.7054, 0.8394], ["O", 0.0345, 0.4994, 0.9597], ["La", 0.3158, 0.9594, 0.8473], ["N", 0.3325, 0.6609, 0.9589], ["La", 0.0947, 0.6572, 0.676], ["O", 0.0656, 0.8704, 0.6876], ["La", 0.1075, 0.943, 0.7835], ["O", 0.0364, 0.3574, 0.6793], ["La", 0.9192, 0.3357, 0.9178], ["O", 0.4322, 0.3701, 0.9129], ["O", 0.1822, 0.3711, 0.9625], ["La", 0.4711, 0.8078, 0.6637], ["O", 0.7901, 0.21, 0.8699], ["O", 0.7587, 0.2313, 0.6707], ["O", 0.6793, 0.7943, 0.9608], ["Si", 0.6621, 0.7124, 0.8703], ["La", 0.2571, 0.0288, 0.6564], ["La", 0.3644, 0.936, 0.7378], ["O", 0.9129, 0.1912, 0.6337], ["O", 0.7319, 0.7034, 0.9014], ["La", 0.7115, 0.5928, 0.791], ["N", 0.1834, 0.0157, 0.7371], ["O", 0.8478, 0.1492, 0.9575], ["O", 0.3096, 0.1828, 0.9616], ["Si", 0.4456, 0.1733, 0.7988], ["O", 0.122, 0.8139, 0.8987], ["O", 0.5084, 0.8049, 0.91], ["La", 0.8376, 0.8304, 0.6641], ["O", 0.5617, 0.3419, 0.8066], ["O", 0.2464, 0.828, 0.778], ["N", 0.298, 0.7658, 0.6985], ["Si", 0.0875, 0.0011, 0.7089], ["O", 0.481, 0.0347, 0.9603], ["La", 0.3804, 0.2705, 0.7273], ["O", 0.931, 0.9839, 0.7104], ["O", 0.9612, 0.4539, 0.6373], ["O", 0.8991, 0.5312, 0.9027], ["Si", 0.9147, 0.3069, 0.655], ["La", 0.9271, 0.6889, 0.9348], ["Si", 0.8423, 0.0294, 0.791], ["O", 0.9984, 0.0782, 0.8027], ["O", 0.4936, 0.5931, 0.8739], ["La", 0.9242, 0.649, 0.859], ["O", 0.3081, 0.6158, 0.6382], ["La", 0.0792, 0.5927, 0.7926], ["O", 0.7482, 0.8577, 0.7879], ["Si", 0.658, 0.5017, 0.6502], ["O", 0.0262, 0.9745, 0.6352], ["N", 0.5006, 0.0622, 0.8123], ["Si", 0.0955, 0.9459, 0.8934], ["Si", 0.1881, 0.5146, 0.9479], ["O", 0.0349, 0.3784, 0.8224], ["O", 0.1824, 0.8052, 0.6368], ["O", 0.8493, 0.0995, 0.7603], ["La", 0.5293, 0.2738, 0.9427], ["O", 0.9349, 0.7152, 0.7801], ["N", 0.5099, 0.0092, 0.8827], ["La", 0.4946, 0.6033, 0.9283], ["O", 0.4478, 0.1678, 0.7635], ["O", 0.5971, 0.2741, 0.8657], ["La", 0.786, 0.9579, 0.9258], ["O", 0.3105, 0.2247, 0.6321], ["O", 0.1361, 0.8031, 0.9604], ["La", 0.1888, 0.2303, 0.9238], ["O", 0.52, 0.0519, 0.6401], ["N", 0.6387, 0.3433, 0.6391], ["O", 0.2282, 0.3233, 0.7514], ["N", 0.324, 0.5865, 0.7957], ["O", 0.4908, 0.1658, 0.686], ["N", 0.6858, 0.5558, 0.6841], ["La", 0.2306, 0.5463, 0.8599], ["N", 0.6722, 0.4961, 0.9717], ["O", 0.9707, 0.1605, 0.9015], ["N", 0.6001, 0.6025, 0.7412]]}, "structure_after_r2scan": {"lattice_angstrom": [[9.567, 5.524, 0.0], [-9.567, 5.524, 0.0], [0.0, 0.0, 46.979]], "sites_fractional": [["Ga", 0.9928, 0.4939, 0.5981], ["Ga", 0.1634, 0.8253, 0.5983], ["Ga", 0.001, 0.9951, 0.5979], ["Ga", 0.1631, 0.3289, 0.5885], ["Ga", 0.3245, 0.658, 0.5994], ["Ga", 0.3333, 0.1795, 0.5956], ["Ga", 0.5045, 0.5012, 0.5967], ["Ga", 0.667, 0.8351, 0.5979], ["Ga", 0.5034, 0.0093, 0.5995], ["Ga", 0.6645, 0.3343, 0.5993], ["Ga", 0.8305, 0.6629, 0.5956], ["Ga", 0.8404, 0.1643, 0.5973], ["N", 0.1617, 0.6585, 0.5841], ["N", 0.3324, 0.004, 0.5859], ["N", 0.1605, 0.1618, 0.5812], ["N", 0.3344, 0.4976, 0.5836], ["N", 0.4933, 0.8337, 0.5863], ["N", 0.5034, 0.3364, 0.5821], ["N", 0.666, 0.6695, 0.5827], ["N", 0.8356, 0.9984, 0.5833], ["N", 0.6723, 0.1694, 0.5852], ["N", 0.8304, 0.4956, 0.5833], ["N", 0.9998, 0.8272, 0.5832], ["N", 0.9993, 0.3347, 0.582], ["Ga", 0.1657, 0.6654, 0.5426], ["Ga", 0.3333, 0.0001, 0.5432], ["Ga", 0.1655, 0.1638, 0.5403], ["Ga", 0.3359, 0.5021, 0.5414], ["Ga", 0.4991, 0.8339, 0.5434], ["Ga", 0.5014, 0.3342, 0.5416], ["Ga", 0.6671, 0.6677, 0.5418], ["Ga", 0.8339, 0.9996, 0.5423], ["Ga", 0.6673, 0.1675, 0.543], ["Ga", 0.8326, 0.4991, 0.5422], ["Ga", 0.0001, 0.8323, 0.5422], ["Ga", 0.9978, 0.3339, 0.5407], ["N", 0.0, 0.5, 0.5283], ["N", 0.1667, 0.8333, 0.5283], ["N", 0.0, 0.0, 0.5283], ["N", 0.1667, 0.3333, 0.5283], ["N", 0.3333, 0.6667, 0.5283], ["N", 0.3333, 0.1667, 0.5283], ["N", 0.5, 0.5, 0.5283], ["N", 0.6667, 0.8333, 0.5283], ["N", 0.5, 0.0, 0.5283], ["N", 0.6667, 0.3333, 0.5283], ["N", 0.8333, 0.6667, 0.5283], ["N", 0.8333, 0.1667, 0.5283], ["Ga", 0.0, 0.5, 0.4867], ["Ga", 0.1667, 0.8333, 0.4867], ["Ga", 0.0, 0.0, 0.4867], ["Ga", 0.1667, 0.3333, 0.4867], ["Ga", 0.3333, 0.6667, 0.4867], ["Ga", 0.3333, 0.1667, 0.4867], ["Ga", 0.5, 0.5, 0.4867], ["Ga", 0.6667, 0.8333, 0.4867], ["Ga", 0.5, 0.0, 0.4867], ["Ga", 0.6667, 0.3333, 0.4867], ["Ga", 0.8333, 0.6667, 0.4867], ["Ga", 0.8333, 0.1667, 0.4867], ["N", 0.1667, 0.6667, 0.473], ["N", 0.3333, 1.0, 0.473], ["N", 0.1667, 0.1667, 0.473], ["N", 0.3333, 0.5, 0.473], ["N", 0.5, 0.8333, 0.473], ["N", 0.5, 0.3333, 0.473], ["N", 0.6667, 0.6667, 0.473], ["N", 0.8333, 1.0, 0.473], ["N", 0.6667, 0.1667, 0.473], ["N", 0.8333, 0.5, 0.473], ["N", 0.0, 0.8333, 0.473], ["N", 1.0, 0.3333, 0.473], ["Ga", 0.1667, 0.6667, 0.4314], ["Ga", 0.3333, 1.0, 0.4314], ["Ga", 0.1667, 0.1667, 0.4314], ["Ga", 0.3333, 0.5, 0.4314], ["Ga", 0.5, 0.8333, 0.4314], ["Ga", 0.5, 0.3333, 0.4314], ["Ga", 0.6667, 0.6667, 0.4314], ["Ga", 0.8333, 1.0, 0.4314], ["Ga", 0.6667, 0.1667, 0.4314], ["Ga", 0.8333, 0.5, 0.4314], ["Ga", 0.0, 0.8333, 0.4314], ["Ga", 1.0, 0.3333, 0.4314], ["N", 0.0, 0.5, 0.4178], ["N", 0.1667, 0.8333, 0.4178], ["N", 0.0, 0.0, 0.4178], ["N", 0.1667, 0.3333, 0.4178], ["N", 0.3333, 0.6667, 0.4178], ["N", 0.3333, 0.1667, 0.4178], ["N", 0.5, 0.5, 0.4178], ["N", 0.6667, 0.8333, 0.4178], ["N", 0.5, 0.0, 0.4178], ["N", 0.6667, 0.3333, 0.4178], ["N", 0.8333, 0.6667, 0.4178], ["N", 0.8333, 0.1667, 0.4178], ["Ga", 0.0, 0.5, 0.3761], ["Ga", 0.1667, 0.8333, 0.3761], ["Ga", 0.0, 0.0, 0.3761], ["Ga", 0.1667, 0.3333, 0.3761], ["Ga", 0.3333, 0.6667, 0.3761], ["Ga", 0.3333, 0.1667, 0.3761], ["Ga", 0.5, 0.5, 0.3761], ["Ga", 0.6667, 0.8333, 0.3761], ["Ga", 0.5, 0.0, 0.3761], ["Ga", 0.6667, 0.3333, 0.3761], ["Ga", 0.8333, 0.6667, 0.3761], ["Ga", 0.8333, 0.1667, 0.3761], ["N", 0.1667, 0.6667, 0.3625], ["N", 0.3333, 1.0, 0.3625], ["N", 0.1667, 0.1667, 0.3625], ["N", 0.3333, 0.5, 0.3625], ["N", 0.5, 0.8333, 0.3625], ["N", 0.5, 0.3333, 0.3625], ["N", 0.6667, 0.6667, 0.3625], ["N", 0.8333, 1.0, 0.3625], ["N", 0.6667, 0.1667, 0.3625], ["N", 0.8333, 0.5, 0.3625], ["N", 0.0, 0.8333, 0.3625], ["N", 1.0, 0.3333, 0.3625], ["H", 0.3333, 1.0, 0.3408], ["H", 0.1667, 0.1667, 0.3408], ["H", 0.3333, 0.5, 0.3408], ["H", 0.5, 0.8333, 0.3408], ["H", 0.6667, 0.6667, 0.3408], ["H", 0.6667, 0.1667, 0.3408], ["H", 0.8333, 0.5, 0.3408], ["H", 0.0, 0.8333, 0.3408], ["H", 1.0, 0.3333, 0.3408], ["Ga", 0.0115, 0.5034, 0.0001], ["Ga", 0.1635, 0.8285, 0.9987], ["Ga", 0.9956, 0.9974, 0.0066], ["Ga", 0.1728, 0.3395, 0.0006], ["Ga", 0.3426, 0.6736, 0.999], ["Ga", 0.3248, 0.1626, 0.9993], ["Ga", 0.5164, 0.4973, 0.0011], ["Ga", 0.6675, 0.8315, 0.9987], ["Ga", 0.4997, 0.0103, 0.9981], ["Ga", 0.6732, 0.3523, 0.0017], ["Ga", 0.8107, 0.6468, 0.0007], ["Ga", 0.8374, 0.1709, 0.9961], ["N", 0.1732, 0.6692, 0.0143], ["N", 0.3263, 0.9979, 0.0133], ["N", 0.1619, 0.1667, 0.014], ["N", 0.3455, 0.5031, 0.0131], ["N", 0.5069, 0.8444, 0.0123], ["N", 0.494, 0.3236, 0.0153], ["N", 0.6646, 0.6703, 0.0163], ["N", 0.8307, 0.0021, 0.0131], ["N", 0.6721, 0.1771, 0.0113], ["N", 0.8476, 0.5043, 0.0152], ["N", 0.9896, 0.8249, 0.0118], ["N", 0.0026, 0.3333, 0.0133], ["Ga", 0.1676, 0.6668, 0.0551], ["Ga", 0.3328, 0.9997, 0.0546], ["Ga", 0.168, 0.1686, 0.0559], ["Ga", 0.3359, 0.5014, 0.0547], ["Ga", 0.5007, 0.835, 0.0541], ["Ga", 0.4987, 0.3319, 0.056], ["Ga", 0.6661, 0.6675, 0.0565], ["Ga", 0.8306, 0.0004, 0.0552], ["Ga", 0.6675, 0.1679, 0.0539], ["Ga", 0.8359, 0.5004, 0.0561], ["Ga", 0.9988, 0.8302, 0.0551], ["Ga", 0.9995, 0.3329, 0.0547], ["N", 0.0, 0.5, 0.0689], ["N", 0.1667, 0.8333, 0.0689], ["N", 0.0, 0.0, 0.0689], ["N", 0.1667, 0.3333, 0.0689], ["N", 0.3333, 0.6667, 0.0689], ["N", 0.3333, 0.1667, 0.0689], ["N", 0.5, 0.5, 0.0689], ["N", 0.6667, 0.8333, 0.0689], ["N", 0.5, 0.0, 0.0689], ["N", 0.6667, 0.3333, 0.0689], ["N", 0.8333, 0.6667, 0.0689], ["N", 0.8333, 0.1667, 0.0689], ["Ga", 0.0, 0.5, 0.1106], ["Ga", 0.1667, 0.8333, 0.1106], ["Ga", 0.0, 0.0, 0.1106], ["Ga", 0.1667, 0.3333, 0.1106], ["Ga", 0.3333, 0.6667, 0.1106], ["Ga", 0.3333, 0.1667, 0.1106], ["Ga", 0.5, 0.5, 0.1106], ["Ga", 0.6667, 0.8333, 0.1106], ["Ga", 0.5, 0.0, 0.1106], ["Ga", 0.6667, 0.3333, 0.1106], ["Ga", 0.8333, 0.6667, 0.1106], ["Ga", 0.8333, 0.1667, 0.1106], ["N", 0.1667, 0.6667, 0.1242], ["N", 0.3333, 1.0, 0.1242], ["N", 0.1667, 0.1667, 0.1242], ["N", 0.3333, 0.5, 0.1242], ["N", 0.5, 0.8333, 0.1242], ["N", 0.5, 0.3333, 0.1242], ["N", 0.6667, 0.6667, 0.1242], ["N", 0.8333, 1.0, 0.1242], ["N", 0.6667, 0.1667, 0.1242], ["N", 0.8333, 0.5, 0.1242], ["N", 0.0, 0.8333, 0.1242], ["N", 1.0, 0.3333, 0.1242], ["Ga", 0.1667, 0.6667, 0.1659], ["Ga", 0.3333, 1.0, 0.1659], ["Ga", 0.1667, 0.1667, 0.1659], ["Ga", 0.3333, 0.5, 0.1659], ["Ga", 0.5, 0.8333, 0.1659], ["Ga", 0.5, 0.3333, 0.1659], ["Ga", 0.6667, 0.6667, 0.1659], ["Ga", 0.8333, 1.0, 0.1659], ["Ga", 0.6667, 0.1667, 0.1659], ["Ga", 0.8333, 0.5, 0.1659], ["Ga", 0.0, 0.8333, 0.1659], ["Ga", 1.0, 0.3333, 0.1659], ["N", 0.0, 0.5, 0.1795], ["N", 0.1667, 0.8333, 0.1795], ["N", 0.0, 0.0, 0.1795], ["N", 0.1667, 0.3333, 0.1795], ["N", 0.3333, 0.6667, 0.1795], ["N", 0.3333, 0.1667, 0.1795], ["N", 0.5, 0.5, 0.1795], ["N", 0.6667, 0.8333, 0.1795], ["N", 0.5, 0.0, 0.1795], ["N", 0.6667, 0.3333, 0.1795], ["N", 0.8333, 0.6667, 0.1795], ["N", 0.8333, 0.1667, 0.1795], ["Ga", 0.0, 0.5, 0.2211], ["Ga", 0.1667, 0.8333, 0.2211], ["Ga", 0.0, 0.0, 0.2211], ["Ga", 0.1667, 0.3333, 0.2211], ["Ga", 0.3333, 0.6667, 0.2211], ["Ga", 0.3333, 0.1667, 0.2211], ["Ga", 0.5, 0.5, 0.2211], ["Ga", 0.6667, 0.8333, 0.2211], ["Ga", 0.5, 0.0, 0.2211], ["Ga", 0.6667, 0.3333, 0.2211], ["Ga", 0.8333, 0.6667, 0.2211], ["Ga", 0.8333, 0.1667, 0.2211], ["N", 0.1667, 0.6667, 0.2348], ["N", 0.3333, 1.0, 0.2348], ["N", 0.1667, 0.1667, 0.2348], ["N", 0.3333, 0.5, 0.2348], ["N", 0.5, 0.8333, 0.2348], ["N", 0.5, 0.3333, 0.2348], ["N", 0.6667, 0.6667, 0.2348], ["N", 0.8333, 1.0, 0.2348], ["N", 0.6667, 0.1667, 0.2348], ["N", 0.8333, 0.5, 0.2348], ["N", 0.0, 0.8333, 0.2348], ["N", 1.0, 0.3333, 0.2348], ["H", 0.3333, 1.0, 0.2565], ["H", 0.1667, 0.1667, 0.2565], ["H", 0.3333, 0.5, 0.2565], ["H", 0.5, 0.8333, 0.2565], ["H", 0.6667, 0.6667, 0.2565], ["H", 0.6667, 0.1667, 0.2565], ["H", 0.8333, 0.5, 0.2565], ["H", 0.0, 0.8333, 0.2565], ["H", 1.0, 0.3333, 0.2565], ["O", 0.4248, 0.8027, 0.8539], ["O", 0.2627, 0.0994, 0.8938], ["La", 0.9457, 0.1239, 0.8536], ["O", 0.0154, 0.9605, 0.9225], ["Si", 0.6026, 0.2022, 0.6601], ["O", 0.6829, 0.2444, 0.9171], ["Si", 0.5468, 0.8882, 0.8779], ["O", 0.523, 0.511, 0.6359], ["O", 0.2378, 0.3479, 0.8578], ["O", 0.7258, 0.6734, 0.8442], ["O", 0.7742, 0.0819, 0.8158], ["La", 0.4588, 0.3806, 0.8572], ["O", 0.0265, 0.9392, 0.8648], ["N", 0.3082, 0.1666, 0.8173], ["La", 0.4957, 0.8539, 0.8025], ["Si", 0.5777, 0.5913, 0.7049], ["N", 0.3992, 0.4888, 0.6982], ["Si", 0.6436, 0.1882, 0.8845], ["O", 0.8014, 0.6315, 0.6344], ["La", 0.749, 0.2848, 0.8231], ["O", 0.8659, 0.5267, 0.8182], ["N", 0.1949, 0.4996, 0.9126], ["La", 0.0236, 0.2743, 0.7289], ["O", 0.1893, 0.1613, 0.6904], ["O", 0.5127, 0.851, 0.7516], ["O", 0.677, 0.8516, 0.6362], ["La", 0.2762, 0.3888, 0.6592], ["O", 0.6224, 0.7601, 0.6938], ["N", 0.7047, 0.9019, 0.8698], ["La", 0.3373, 0.866, 0.9308], ["O", 0.0859, 0.4827, 0.7469], ["La", 0.2059, 0.3398, 0.8032], ["La", 0.7204, 0.8647, 0.7382], ["La", 0.3431, 0.5969, 0.7447], ["O", 0.1541, 0.7363, 0.8375], ["O", 0.0381, 0.5072, 0.96], ["La", 0.3318, 0.9882, 0.8493], ["N", 0.3373, 0.6701, 0.9594], ["La", 0.0958, 0.6584, 0.677], ["O", 0.0671, 0.8759, 0.6878], ["La", 0.1342, 0.966, 0.7839], ["O", 0.035, 0.36, 0.6797], ["La", 0.9253, 0.3505, 0.9173], ["O", 0.4441, 0.3908, 0.9121], ["O", 0.1854, 0.3796, 0.9621], ["La", 0.4723, 0.8012, 0.6639], ["O", 0.7945, 0.2247, 0.8705], ["O", 0.759, 0.2329, 0.6711], ["O", 0.6914, 0.8018, 0.9611], ["Si", 0.6747, 0.7325, 0.8708], ["La", 0.2605, 0.0285, 0.657], ["La", 0.3776, 0.9516, 0.7353], ["O", 0.9117, 0.1932, 0.6338], ["O", 0.7434, 0.7201, 0.9018], ["La", 0.7264, 0.6143, 0.7914], ["N", 0.1927, 0.0267, 0.7362], ["O", 0.8508, 0.1577, 0.9578], ["O", 0.311, 0.1969, 0.9616], ["Si", 0.4568, 0.1971, 0.7997], ["O", 0.1289, 0.8248, 0.8991], ["O", 0.5136, 0.8166, 0.9104], ["La", 0.8407, 0.832, 0.6646], ["O", 0.577, 0.3654, 0.8065], ["O", 0.2638, 0.8374, 0.7757], ["N", 0.3016, 0.7762, 0.6973], ["Si", 0.0918, 0.0097, 0.7087], ["O", 0.4803, 0.0407, 0.9605], ["La", 0.3845, 0.2807, 0.7275], ["O", 0.9359, 0.9934, 0.7103], ["O", 0.9599, 0.4546, 0.6373], ["O", 0.9083, 0.5475, 0.9015], ["Si", 0.9144, 0.3089, 0.6553], ["La", 0.9285, 0.6989, 0.9338], ["Si", 0.8457, 0.0356, 0.7916], ["O", 0.0029, 0.082, 0.8024], ["O", 0.5054, 0.6147, 0.8741], ["La", 0.9422, 0.6744, 0.858], ["O", 0.3065, 0.6136, 0.6378], ["La", 0.0869, 0.6101, 0.792], ["O", 0.7458, 0.8647, 0.7885], ["Si", 0.6575, 0.5021, 0.6506], ["O", 0.0263, 0.9743, 0.635], ["N", 0.5094, 0.0843, 0.8128], ["Si", 0.1075, 0.9608, 0.8949], ["Si", 0.1933, 0.5246, 0.948], ["O", 0.0367, 0.3781, 0.8257], ["O", 0.1826, 0.8064, 0.6367], ["O", 0.8527, 0.1057, 0.7606], ["La", 0.5253, 0.2805, 0.9409], ["O", 0.9529, 0.7419, 0.7813], ["N", 0.5171, 0.0219, 0.8846], ["La", 0.5038, 0.6178, 0.9281], ["O", 0.4475, 0.1826, 0.7645], ["O", 0.5938, 0.2805, 0.8664], ["La", 0.797, 0.9708, 0.9251], ["O", 0.3114, 0.2236, 0.632], ["O", 0.1379, 0.8099, 0.9605], ["La", 0.2003, 0.2548, 0.9204], ["O", 0.5214, 0.0524, 0.6399], ["N", 0.6378, 0.343, 0.6393], ["O", 0.232, 0.3321, 0.7519], ["N", 0.3263, 0.5948, 0.7974], ["O", 0.492, 0.1625, 0.6863], ["N", 0.683, 0.5551, 0.6844], ["La", 0.2426, 0.5623, 0.8595], ["N", 0.6724, 0.4981, 0.972], ["O", 0.9764, 0.1758, 0.9017], ["N", 0.6028, 0.6086, 0.7414]]}, "definitions": "The barrier for holes is the channel's valence edge less the insulator's, and that for electrons is the insulator's conduction edge less the channel's. By our own rule, the glass's valence edge passes over one filled level for every 20 anions, which in oxides usually puts it 0.2 to 0.7 eV under the highest, and with nitrogen can put it further. Its conduction edge passes over up to as many empty levels that are spread over fewer than ten atoms.", "run_times": ["r²SCAN and HSE06 on the channel's crystal (4 atoms): 11 s on 16 vCPUs (Intel Xeon).", "melt, quench and vibrations of the glass with PET-MAD, 6 runs (100 atoms): 1,238 to 1,759 s each on 4 vCPUs (AMD EPYC).", "r²SCAN relaxation of the glass in the DFT code, 6 runs (100 atoms): 263 to 801 s each on 16 vCPUs (Intel Xeon).", "levels of the glass in the DFT code, once with HSE06 and twice with dielectric-dependent PBE0, 6 runs (100 atoms): 248 to 489 s each on 16 vCPUs (AMD EPYC, Intel Xeon).", "melt and quench of the insulator on the channel with PET-MAD, 10 runs (276 atoms): 1,114 to 1,629 s each on 16 vCPUs (AMD EPYC).", "r²SCAN relaxation of the stack in the DFT code, 10 runs (366 atoms): 523 to 2,220 s each on 16 vCPUs (Intel Xeon)."]}